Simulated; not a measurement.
{"formula": "Zn2As2O7", "space_group": "C2/m", "property": "electric field gradients and quadrupole couplings", "method": {"name": "r²SCAN", "program": "dft", "known_error": "In our tests on 74 crystals, 83 quadrupole couplings of various elements lay typically 10% from the measured ones, and within 25% four times in five, though small ones can be far off."}, "notes": ["The gradients are for atoms at rest. Vzz is the tensor's principal value of largest size. A coupling is the size of eQVzz/h, for the isotope's tabulated quadrupole moment Q (Stone, IAEA, INDC(NDS)-0833, 2021). A site's number counts its element's sites in the structure's order.", "The remaining notes are on the crystal's structure and ground state.", "The gap in r²SCAN is typically 20 to 30% too narrow, by our tests."], "values": {"sites": {"Zn": {"Vzz_1e21_V_per_m2": 5.5, "asymmetry": 0.2, "isotope": "67Zn", "quadrupole_coupling_size_MHz": 16.2, "highest_NQR_line_MHz": 4.83}, "As": {"Vzz_1e21_V_per_m2": 15.7, "asymmetry": 0.05, "Vzz_axis": "towards a neighbouring O", "isotope": "75As", "quadrupole_coupling_size_MHz": 118, "highest_NQR_line_MHz": 59.0}, "O1": {"Vzz_1e21_V_per_m2": 18.3, "asymmetry": 0.03, "isotope": "17O", "quadrupole_coupling_size_MHz": 11.3, "highest_NQR_line_MHz": 3.39}, "O2": {"Vzz_1e21_V_per_m2": 13.6, "asymmetry": 0.42, "isotope": "17O", "quadrupole_coupling_size_MHz": 8.4, "highest_NQR_line_MHz": 2.44}, "O3": {"Vzz_1e21_V_per_m2": 13.9, "asymmetry": 0.45, "isotope": "17O", "quadrupole_coupling_size_MHz": 8.61, "highest_NQR_line_MHz": 2.49}}}, "structure": {"cell": {"a": 6.678, "b": 8.447, "c": 4.794, "beta": 104.77}, "sites": [["Zn", "4g", 0, 0.3079, 0], ["As", "4i", 0.2299, 0, 0.4036], ["O", "2c", 0, 0, 0.5], ["O", "4i", 0.4043, 0, 0.7265], ["O", "8j", 0.2309, 0.1656, 0.2121]], "relaxed_in": "r²SCAN", "starting_structure": "a calculated one from the Materials Project"}, "ground_state": {"method": "r²SCAN", "program": "dft", "energy_above_hull_meV_per_atom": 10, "magnetic_order": "none"}, "notes_on_the_results": {"notes": ["By Löwdin's projections, As's p orbital along the axis of Vzz holds 0.64 electrons, and the two across it 0.66 each on average. These counts move charge from anions to cations, so they compare only between sites with like neighbours, and to about 0.03 electron. In our tests an imbalance of under 0.2 electron followed the gradient poorly.", "The remaining notes are on the crystal's structure and ground state.", "Another structure of this formula, a measured one (COD 2104874) in space group C2/c, lies 10 meV per atom below the crystal."]}, "run_times": {"this_property": ["r²SCAN single point with electric field gradients (11 atoms, 288 k-points): 16 s on 4 vCPUs (AMD EPYC).", "r²SCAN single point (11 atoms, 288 k-points): 18 s on 4 vCPUs (AMD EPYC).", "Together these used 2.3 vCPU-minutes."]}}